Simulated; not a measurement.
{"formula": "Y2Ag2Se3S", "space_group": "Cm", "property": "band gap under pressure", "method": {"name": "r²SCAN, from cells of slightly less and more volume with the shape and atoms relaxed, at 0 K", "program": "dft", "known_error": "In our tests of r²SCAN on nine mostly stiff crystals without moments, the gap's dE/d ln V was on average 1.0 eV from the measured one and its dE/dP 7 meV per GPa, though a soft crystal's error per GPa can be many times that."}, "notes": ["The remaining notes are on the crystal's structure and ground state.", "r²SCAN puts Cu's and Ag's filled d levels too high, so such a compound's gap is typically 0.6 to 1.1 eV too narrow, and can close."], "caution": "Some of these results are doubtful; see the notes after them.", "values": {"gap_slope_with_pressure_meV_per_GPa": -10.5, "gap_slope_with_log_volume_eV": 0.65, "least_direct_gap_slope_with_log_volume_eV": 0.65, "hydrostatic_bulk_modulus_GPa": 61.6}, "structure": {"cell": {"a": 9.388, "b": 9.634, "c": 4.229, "beta": 90.67}, "sites": [["Ag", "4b", 0, 0.249, 0], ["Y", "2a", 0.2373, 0, 0.7561], ["Y", "2a", 0.7524, 0, 0.2], ["Se", "2a", 0.4467, 0, 0.2575], ["Se", "4b", 0.248, 0.2977, 0.7051], ["S", "2a", 0.0462, 0, 0.2429]], "relaxed_in": "r²SCAN", "starting_structure": "a calculated one from the Open Quantum Materials Database"}, "ground_state": {"method": "r²SCAN", "program": "dft", "energy_above_hull_meV_per_atom": 11, "band_gap_eV": 1.34, "magnetic_order": "none"}, "notes_on_the_results": {"notes": ["With 2% less and more volume (steps of 0.02 in ln V), and the shape and atoms relaxed, the pressure changes by +1.27 and −1.19 GPa, which is a bulk modulus of 61.6 GPa. Each 1% of volume changes a by 0.31%, b by 0.29% and c by 0.40%, and the angles too.", "The r²SCAN gap changes by −15 meV when squeezed and by +11 meV when stretched, so dE/d ln V is 0.65 eV and dE/dP is −10.5 meV per GPa.", "The gap stays direct, so the least direct gap has nearly the same slope.", "A slope of under 1 eV in the volume is within the method's error, so even its sign is unsure."]}, "run_times": {"this_property": ["r²SCAN relaxation in a fixed cell, 7 runs (8 atoms, 192 k-points): from 14 s (1 step) to 28 s (5 steps) on 16 vCPUs (AMD EPYC), summing to 2.5 min.", "r²SCAN single point with band energies, 3 runs (8 atoms, 48 k-points): from 30 s (bands at 66 k-points) to 32 s (bands at 60 k-points) on 4 vCPUs (Intel Xeon), summing to 93 s.", "Together these used 47 vCPU-minutes."]}}